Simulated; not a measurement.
{"material": "amorphous Al₀.₇Sc₀.₃O₁.₂₉N₀.₁₄ on Ga₂AsP", "family": "amorphous insulators on silicon, germanium and other cubic channels", "design": {"channel": "Ga2AsP", "host": "Al", "guest": "Sc", "share": 0.3, "nitrogen": 0.1}, "what": "one cell of amorphous Al₀.₇Sc₀.₃O₁.₂₉N₀.₁₄", "formula": "Al34Sc15N7O63", "method": "Quenched from the melt with the learned potential PET-MAD, which also gave the vibrations, and relaxed with its cell in r²SCAN (our DFT code). The gap with vibrations is from one snapshot, so its difference from the gap at rest is noisy. A gap is at Γ. It passes over one filled level for every 20 anions, and up to as many empty ones that are spread over fewer than ten atoms. Our DFT code is version 0.2.0, and VASP is version 6.6.1, in our patched build r10. PET-MAD gives forces in two ways, as the gradient of its energy and by a quicker direct prediction, which needn't agree with it. This cell was quenched with the gradient, and the glasses in the method's own check against measurements with the direct forces. The optical permittivity is from r²SCAN in VASP.", "check_against_measurements": {"summary": "This method failed its check, against internal photoemission from one group on 12 channels and photoemission from seven groups on silicon. Between channels, a change in the insulator's conduction edge over the channel's valence edge was 0.68 eV off (root mean square), where 0.5 was allowed and predicting no change gives 0.70. A change of insulator was 0.69 eV off for electrons, against 0.64, and 0.87 for holes, against 0.92. Without silica, both were about twice as far off as predicting no change. Against internal photoemission, the conduction edges of insulators other than silica lay 0.5 eV too low on silicon, on average, and 0.5 eV too high on germanium. Barriers for holes were 0.7 eV too high on average, and Al₂O₃'s and HfO₂'s on silicon 0.9 to 2.3 eV too high. Nine of the alloy channels weren't compared, SiGe among them. The channel's gap, which the barrier for electrons subtracts, is unchecked, as are the density, the permittivity and the bonds.", "properties": {}}, "caveats": ["By our own rule, a cell is partly crystallised if its cations' strongest Bragg peak is over half a perfect crystal's. Glassy ones have 0.15 to 0.4 of it, and some lie between.", "The hybrid's gaps of these glasses can miss those of real films by about 2 eV either way. Silica's is 9.9 eV against a measured 8.9 (Afanas'ev and Stesmans, 2000)."], "quench_ps": 14.1, "partly_crystallised": false, "density_g_cm3": 3.333, "optical_permittivity_zz": 3.423, "gap_ev": {"r2scan": 3.847, "hse06": 4.791, "dielectric_dependent_pbe0": 5.897, "dielectric_dependent_pbe0_with_vibrations": 5.875}, "cations": {"Al": {"anions_around": 4.5, "median_bond_angstrom": 1.832}, "Sc": {"anions_around": 6.067, "median_bond_angstrom": 2.147}}, "largest_force_left_ev_angstrom": 0.045, "structure_from_learned_potential": {"lattice_angstrom": [[11.068, 0.0, 0.0], [0.0, 11.068, 0.0], [0.0, 0.0, 11.068]], "sites_fractional": [["O", 0.031, 0.413, 0.6569], ["O", 0.0806, 0.9882, 0.6875], ["Sc", 0.2656, 0.0152, 0.8022], ["O", 0.9475, 0.1681, 0.6526], ["Al", 0.4189, 0.7455, 0.6933], ["Al", 0.8476, 0.1355, 0.2279], ["Al", 0.686, 0.8204, 0.9403], ["Al", 0.94, 0.538, 0.3874], ["O", 0.2183, 0.6436, 0.9458], ["Sc", 0.26, 0.8873, 0.5416], ["O", 0.3997, 0.456, 0.9348], ["Al", 0.0358, 0.9745, 0.3346], ["Sc", 0.9669, 0.6021, 0.6968], ["O", 0.604, 0.9576, 0.9659], ["Al", 0.4595, 0.1307, 0.6051], ["Sc", 0.2455, 0.173, 0.3988], ["Al", 0.6942, 0.4691, 0.3216], ["O", 0.1272, 0.7796, 0.4527], ["O", 0.6336, 0.6205, 0.2932], ["Al", 0.6492, 0.982, 0.7402], ["O", 0.7591, 0.8182, 0.0811], ["Al", 0.3939, 0.4086, 0.09], ["O", 0.0064, 0.7141, 0.8414], ["Al", 0.2844, 0.5128, 0.8147], ["O", 0.9947, 0.6139, 0.5236], ["O", 0.8207, 0.5497, 0.0268], ["Al", 0.753, 0.5437, 0.8731], ["Sc", 0.955, 0.879, 0.7843], ["O", 0.4621, 0.6653, 0.0415], ["O", 0.1706, 0.168, 0.8342], ["O", 0.6351, 0.3327, 0.3667], ["O", 0.2893, 0.8371, 0.7437], ["O", 0.1486, 0.4266, 0.8764], ["Al", 0.2989, 0.1145, 0.0981], ["O", 0.8931, 0.7808, 0.6359], ["O", 0.5891, 0.1466, 0.1567], ["O", 0.6152, 0.4581, 0.8507], ["O", 0.6513, 0.6727, 0.9023], ["O", 0.8791, 0.2877, 0.2256], ["Al", 0.7721, 0.981, 0.4693], ["Al", 0.4967, 0.3472, 0.807], ["Al", 0.7069, 0.4805, 0.5977], ["Sc", 0.0365, 0.5606, 0.9755], ["Sc", 0.1958, 0.6066, 0.5266], ["N", 0.5485, 0.2634, 0.6646], ["O", 0.7694, 0.541, 0.4584], ["O", 0.018, 0.4009, 0.0667], ["O", 0.5477, 0.4002, 0.1331], ["Al", 0.7074, 0.2093, 0.6767], ["N", 0.6956, 0.8271, 0.4779], ["Al", 0.7298, 0.691, 0.4002], ["Al", 0.3025, 0.6549, 0.0799], ["Sc", 0.4845, 0.6921, 0.2146], ["O", 0.337, 0.065, 0.2459], ["O", 0.9939, 0.1185, 0.2863], ["O", 0.8362, 0.505, 0.2448], ["O", 0.3162, 0.055, 0.6186], ["O", 0.5243, 0.2373, 0.9318], ["Al", 0.7218, 0.7627, 0.658], ["Al", 0.1763, 0.75, 0.8314], ["O", 0.4059, 0.2274, 0.457], ["Sc", 0.1396, 0.2777, 0.9985], ["O", 0.1315, 0.8935, 0.903], ["Al", 0.0255, 0.1237, 0.787], ["O", 0.3094, 0.2724, 0.0773], ["O", 0.7898, 0.3402, 0.6225], ["O", 0.2903, 0.469, 0.4511], ["O", 0.4009, 0.8843, 0.4238], ["O", 0.0752, 0.2118, 0.4836], ["Al", 0.0123, 0.3773, 0.8057], ["O", 0.5317, 0.8749, 0.2229], ["N", 0.9355, 0.9529, 0.4662], ["O", 0.1633, 0.0104, 0.4324], ["Al", 0.5403, 0.8883, 0.5068], ["Al", 0.6117, 0.2772, 0.0616], ["O", 0.7597, 0.6016, 0.6988], ["O", 0.9081, 0.4919, 0.8372], ["Al", 0.5131, 0.582, 0.9104], ["O", 0.5603, 0.5164, 0.5634], ["O", 0.1733, 0.6139, 0.7178], ["N", 0.5609, 0.8315, 0.6686], ["O", 0.413, 0.6284, 0.7953], ["O", 0.0973, 0.5576, 0.3317], ["Al", 0.9547, 0.3092, 0.5682], ["Al", 0.0144, 0.2746, 0.3281], ["O", 0.1679, 0.3081, 0.2906], ["Sc", 0.858, 0.6824, 0.1555], ["Al", 0.034, 0.0648, 0.5493], ["Al", 0.8301, 0.1591, 0.9414], ["Al", 0.3775, 0.9096, 0.2665], ["O", 0.9346, 0.0295, 0.8859], ["N", 0.0322, 0.8814, 0.2052], ["O", 0.3381, 0.7116, 0.5592], ["Sc", 0.4352, 0.3973, 0.5527], ["Al", 0.9648, 0.7821, 0.4871], ["O", 0.8846, 0.7093, 0.3503], ["O", 0.9456, 0.3817, 0.4262], ["Al", 0.8631, 0.403, 0.1107], ["O", 0.7568, 0.8655, 0.799], ["N", 0.3131, 0.5209, 0.1793], ["O", 0.7327, 0.0526, 0.6139], ["O", 0.5, 0.0464, 0.7611], ["O", 0.7221, 0.1327, 0.8228], ["Al", 0.2229, 0.4606, 0.3035], ["Sc", 0.6634, 0.9736, 0.1459], ["O", 0.0277, 0.6598, 0.1176], ["O", 0.7656, 0.297, 0.0205], ["O", 0.7386, 0.0617, 0.3254], ["Sc", 0.5623, 0.1766, 0.346], ["O", 0.3626, 0.0429, 0.9704], ["O", 0.8305, 0.0701, 0.0848], ["Al", 0.5072, 0.0786, 0.9164], ["Sc", 0.1274, 0.7358, 0.257], ["Sc", 0.0356, 0.969, 0.0482], ["O", 0.5488, 0.0498, 0.4893], ["O", 0.9602, 0.2479, 0.88], ["O", 0.1401, 0.1099, 0.0767], ["O", 0.362, 0.4031, 0.7206], ["N", 0.3037, 0.7743, 0.2019]]}, "structure_after_r2scan": {"lattice_angstrom": [[10.776, -0.088, -0.114], [-0.088, 11.053, -0.025], [-0.114, -0.025, 11.287]], "sites_fractional": [["O", 0.0363, 0.4152, 0.655], ["O", 0.0813, 0.9879, 0.6856], ["Sc", 0.2874, 0.0165, 0.8025], ["O", 0.9518, 0.1712, 0.6564], ["Al", 0.4165, 0.7458, 0.6973], ["Al", 0.8501, 0.1377, 0.223], ["Al", 0.6901, 0.8194, 0.9415], ["Al", 0.9289, 0.5374, 0.3912], ["O", 0.2183, 0.6445, 0.946], ["Sc", 0.2552, 0.8882, 0.5435], ["O", 0.3956, 0.4668, 0.9487], ["Al", 0.0272, 0.9738, 0.3358], ["Sc", 0.965, 0.6021, 0.6962], ["O", 0.6093, 0.9538, 0.974], ["Al", 0.4614, 0.1327, 0.5829], ["Sc", 0.2402, 0.1732, 0.3922], ["Al", 0.662, 0.456, 0.2735], ["O", 0.1222, 0.782, 0.453], ["O", 0.6169, 0.6111, 0.2954], ["Al", 0.6422, 0.979, 0.7419], ["O", 0.7621, 0.815, 0.0828], ["Al", 0.3974, 0.4196, 0.0975], ["O", 0.0009, 0.7131, 0.8415], ["Al", 0.286, 0.5137, 0.8202], ["O", 0.9923, 0.6156, 0.5255], ["O", 0.8324, 0.5516, 0.0211], ["Al", 0.7546, 0.5434, 0.8695], ["Sc", 0.9548, 0.8797, 0.7847], ["O", 0.4653, 0.6729, 0.0444], ["O", 0.1837, 0.1642, 0.8367], ["O", 0.6259, 0.3258, 0.3522], ["O", 0.2884, 0.837, 0.7484], ["O", 0.1504, 0.4265, 0.8759], ["Al", 0.3058, 0.1199, 0.103], ["O", 0.8916, 0.7826, 0.6356], ["O", 0.59, 0.1471, 0.1436], ["O", 0.6134, 0.4557, 0.8556], ["O", 0.6554, 0.6713, 0.9031], ["O", 0.8817, 0.2902, 0.2224], ["Al", 0.7588, 0.9813, 0.4673], ["Al", 0.5035, 0.3389, 0.8015], ["Al", 0.7081, 0.4784, 0.5906], ["Sc", 0.0345, 0.5595, 0.9739], ["Sc", 0.1899, 0.6063, 0.5299], ["N", 0.5485, 0.2546, 0.6632], ["O", 0.7712, 0.542, 0.462], ["O", 0.0261, 0.4007, 0.0667], ["O", 0.5659, 0.4089, 0.1357], ["Al", 0.7129, 0.2041, 0.6776], ["N", 0.6898, 0.8189, 0.4746], ["Al", 0.7209, 0.6794, 0.3995], ["Al", 0.2986, 0.6601, 0.0809], ["Sc", 0.4808, 0.7006, 0.2149], ["O", 0.3476, 0.0739, 0.2504], ["O", 0.9968, 0.1206, 0.2888], ["O", 0.8215, 0.5037, 0.2361], ["O", 0.3252, 0.0496, 0.6164], ["O", 0.5234, 0.2399, 0.9304], ["Al", 0.7195, 0.7616, 0.6547], ["Al", 0.1753, 0.7507, 0.8349], ["O", 0.4046, 0.2255, 0.4561], ["Sc", 0.1446, 0.2788, 0.9953], ["O", 0.1307, 0.8922, 0.9055], ["Al", 0.0342, 0.1211, 0.7874], ["O", 0.319, 0.2783, 0.0872], ["O", 0.7906, 0.3381, 0.6197], ["O", 0.2879, 0.472, 0.4554], ["O", 0.3926, 0.8813, 0.421], ["O", 0.0734, 0.2122, 0.4848], ["Al", 0.0141, 0.3758, 0.7995], ["O", 0.534, 0.882, 0.2294], ["N", 0.9276, 0.9543, 0.4662], ["O", 0.1615, 0.011, 0.4318], ["Al", 0.5345, 0.8804, 0.5046], ["Al", 0.6161, 0.2796, 0.0558], ["O", 0.7561, 0.6004, 0.699], ["O", 0.9067, 0.4864, 0.8317], ["Al", 0.513, 0.5839, 0.9157], ["O", 0.5553, 0.5112, 0.5667], ["O", 0.1711, 0.6158, 0.7211], ["N", 0.5587, 0.8343, 0.6657], ["O", 0.4145, 0.6297, 0.7983], ["O", 0.0924, 0.5595, 0.3341], ["Al", 0.9573, 0.31, 0.5663], ["Al", 0.0125, 0.2787, 0.3297], ["O", 0.169, 0.3136, 0.2937], ["Sc", 0.8655, 0.684, 0.157], ["Al", 0.0308, 0.0651, 0.5508], ["Al", 0.8361, 0.158, 0.9396], ["Al", 0.3765, 0.915, 0.2683], ["O", 0.9392, 0.0302, 0.886], ["N", 0.0204, 0.8798, 0.2069], ["O", 0.3355, 0.7149, 0.5632], ["Sc", 0.4271, 0.3943, 0.5592], ["Al", 0.957, 0.7829, 0.4871], ["O", 0.8794, 0.7057, 0.349], ["O", 0.9437, 0.3819, 0.4266], ["Al", 0.8685, 0.4044, 0.1089], ["O", 0.7552, 0.8651, 0.8015], ["N", 0.3207, 0.5315, 0.1888], ["O", 0.7302, 0.048, 0.6176], ["O", 0.4922, 0.0354, 0.7819], ["O", 0.7226, 0.132, 0.8235], ["Al", 0.2235, 0.4672, 0.3071], ["Sc", 0.6702, 0.9684, 0.1462], ["O", 0.039, 0.6583, 0.1174], ["O", 0.7721, 0.2973, 0.0165], ["O", 0.7377, 0.062, 0.3174], ["Sc", 0.5573, 0.1673, 0.3309], ["O", 0.3673, 0.0427, 0.9832], ["O", 0.8379, 0.0717, 0.0819], ["Al", 0.5144, 0.0775, 0.9299], ["Sc", 0.1259, 0.7387, 0.2616], ["Sc", 0.0382, 0.9677, 0.0487], ["O", 0.5548, 0.0439, 0.4774], ["O", 0.9691, 0.2471, 0.8793], ["O", 0.1427, 0.1132, 0.0799], ["O", 0.3647, 0.4013, 0.7304], ["N", 0.2988, 0.7847, 0.1959]]}, "run_times": ["r²SCAN and HSE06 on the channel's crystal in our DFT code (8 atoms): 49 s on 16 vCPUs (AMD EPYC).", "melt and quench of the insulator on the channel with PET-MAD, 10 runs (245 atoms): 1,205 to 2,861 s each on 16 vCPUs (AMD EPYC).", "r²SCAN relaxation of the stack in our DFT code, 10 runs (245 atoms): 169 to 344 s each on 16 vCPUs (AMD EPYC, Intel Xeon).", "melt, quench and vibrations of the glass with PET-MAD, on its energy's gradient, 6 runs (119 atoms): 4,510 to 4,880 s each on 4 vCPUs (Intel Xeon).", "r²SCAN relaxation of the glass in our DFT code, 6 runs (119 atoms): 80 to 255 s each on 16 vCPUs (AMD EPYC).", "levels of the glass in our DFT code, once with HSE06 and twice with dielectric-dependent PBE0, 6 runs (119 atoms): 183 to 265 s each on 16 vCPUs (AMD EPYC)."]}